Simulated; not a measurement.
{"formula": "MgSn4Te5", "space_group": "R-3m", "property": "electric field gradients and quadrupole couplings", "method": {"name": "r²SCAN+rVV10", "program": "dft", "known_error": "These runs use's own PAW data, which differ from the ground state's."}, "notes": ["The gradients are for atoms at rest. Vzz is the tensor's principal value of largest size. A coupling is the size of eQVzz/h, for the isotope's tabulated quadrupole moment Q (Stone, IAEA, INDC(NDS)-0833, 2021). A site's number counts its element's sites in the structure's order.", "Spin–orbit coupling is left out, which can move the gradients at and beside Sn and Te. In our tests it moved some heavy elements' by next to nothing, and Bi's in Bi₂Se₃ by over half."], "caution": "The crystal's structure or ground state is in some doubt; see the notes after the results.", "values": {"sites": {"Mg": {"Vzz_1e21_V_per_m2": 0.22, "asymmetry": 0.0, "Vzz_axis": "along c", "isotope": "25Mg", "quadrupole_coupling_size_MHz": 1.05, "highest_NQR_line_MHz": 0.314}, "Sn1": {"Vzz_1e21_V_per_m2": 0.18, "asymmetry": 0.0}, "Sn2": {"Vzz_1e21_V_per_m2": 0.26, "asymmetry": 0.0}, "Te1": {"Vzz_1e21_V_per_m2": 1.65, "asymmetry": 0.0}, "Te2": {"Vzz_1e21_V_per_m2": 1.8, "asymmetry": 0.0}, "Te3": {"Vzz_1e21_V_per_m2": 0.51, "asymmetry": 0.0}}}, "structure": {"cell": {"a": 4.434, "c": 54.104}, "sites": [["Mg", "3a", 0, 0, 0], ["Sn", "6c", 0, 0, 0.2007], ["Sn", "6c", 0, 0, 0.3981], ["Te", "3b", 0, 0, 0.5], ["Te", "6c", 0, 0, 0.0985], ["Te", "6c", 0, 0, 0.3037]], "relaxed_in": "r²SCAN+rVV10", "starting_structure": "a calculated one from the Alexandria database"}, "ground_state": {"method": "r²SCAN+rVV10", "program": "dft", "energy_above_hull_meV_per_atom": 26, "magnetic_order": "none"}, "notes_on_the_results": {"notes": ["At Sn1, Sn2, Te1, Te2 and Te3, a coarser mesh of k-points may change the gradient by up to a quarter, or by 0.04 × 10²¹ V/m² where it is small.", "The remaining notes are on the crystal's structure and ground state.", "The ground state's bands, in r²SCAN+rVV10, touch or overlap only slightly, and that functional can close a real gap."]}, "run_times": {"this_property": ["r²SCAN+rVV10 single point with electric field gradients (10 atoms, 1,568 k-points): 2.2 min on 4 vCPUs (Intel Xeon).", "r²SCAN+rVV10 single point with electric field gradients on a coarser k-mesh as a check (10 atoms, 675 k-points): 86 s on 4 vCPUs (Intel Xeon).", "Together these used 15 vCPU-minutes."]}}